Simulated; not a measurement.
{"formula": "BaYbAsCl", "space_group": "R3m", "property": "band gap", "method": {"name": "HSE06, without phonons or spin–orbit coupling", "program": "dft", "known_error": "In our tests on two compounds of divalent ytterbium, HSE06's gap without spin–orbit coupling was 0.3 and 0.85 eV narrower than the measured one."}, "notes": ["HSE06 with spin–orbit coupling isn't set up here for magnets.", "Spin–orbit coupling, which is left out, may change this gap.", "Coordinates of k are in the reciprocal axes of the conventional cell.", "The remaining notes are on the crystal's structure and ground state.", "r²SCAN binds trivalent Yb too weakly, by about 0.6 eV for each Yb atom beyond its usual error, and divalent YbCl₂ by 0.4, in our tests against measurement."], "caution": "Some of these results are doubtful; see the notes after them.", "structure": {"cell": {"a": 4.404, "c": 21.15}, "sites": [["Ba", "3a", 0, 0, 0], ["Yb", "3a", 0, 0, 0.4873], ["As", "3a", 0, 0, 0.7566], ["Cl", "3a", 0, 0, 0.2358]], "relaxed_in": "r²SCAN+rVV10", "starting_structure": "a calculated one from the Open Quantum Materials Database"}, "values": {"band_gap_eV": 1.01, "gap_type": "indirect", "valence_top_at": "Γ", "conduction_bottom_at": "zone-boundary point k = (0, 0.5, 1)", "least_direct_gap_eV": 1.14, "least_direct_gap_at": "zone-boundary point k = (0, 0.5, 1)", "band_gap_with_spin_orbit_eV": null}, "ground_state": {"method": "r²SCAN+rVV10", "program": "dft", "energy_above_hull_meV_per_atom": 110, "band_gap_eV": 0.0, "band_gap_with_spin_orbit_eV": 0.0, "magnetic_order": "ferromagnetic", "kind_of_order_is_decided_in_this_method": false}, "notes_on_the_results": {"notes": ["HSE06 loses the moments that r²SCAN+rVV10 has, so its result is for a state without any.", "The structure was relaxed as a metal's, since r²SCAN+rVV10 leaves it no gap.", "The remaining notes are on the crystal's structure and ground state.", "The magnetic order is undecided, since no order with opposed spins was tried. DFT often gives a metal weak moments that the real one lacks, so this one's may not be real.", "r²SCAN puts ytterbium's filled 4f states too high, which often closes a gap, and then makes its magnetic order unreliable. In that functional the crystal's electrons nearly fill whole bands, so the real one may well be a semiconductor.", "Spin–orbit coupling takes the ground state's density of states at the Fermi level from 0.70 to 0.47 per eV per atom. So large a change may come from a sharp peak, and is then unreliable.", "Its moment on Yb probably comes from its 4f states lying too high, since divalent Yb has none."]}, "run_times": {"this_property": ["HSE06 single point with band energies, 2 runs (4 atoms, 108 k-points, spin-polarised): 1.7 min (bands at 5 k-points) and 2.4 min (bands at 4 k-points) on 16 vCPUs (Intel Xeon)."]}}